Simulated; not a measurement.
{"formula": "USi3", "space_group": "Pm-3m", "property": "phonon spectrum", "method": {"name": "harmonic phonons by finite displacements in r²SCAN", "program": "Our DFT code for the forces and phonopy 4.13 for the interpolation, with our own scripts for the force constants and sums", "known_error": "In our tests on crystals that r²SCAN makes magnetic metals, the highest optical frequency at Γ, without any longitudinal shift, was typically 4% from the measured one and at worst 19% (12 crystals), but it gave a stable ferromagnet (hcp Co) a large imaginary mode in two programs."}, "notes": ["The force constants are from frozen waves at 7 distinct wavevectors, on a superlattice that is at least 11 Å across.", "Its magnetic state has less symmetry than its space group, as has any distortion that comes with it, which can split modes, and where it makes two kinds of one named point, the softer is listed.", "The electrons are smeared by 0.15 eV, which weakens any anomaly that comes from the Fermi surface.", "The sums over the modes are given whether or not the crystal survives to each temperature, and leave out anharmonicity, thermal expansion, the electrons' part and the spins' part.", "The k-points can move a metal's low modes far: in our tests a denser mesh raised one by half in one metal, and made a large imaginary one real in another.", "The spectrum is that of this magnetic state, and weak moments that the real metal lacks could hide an instability.", "An instability that the Fermi surface causes between the calculated wavevectors could be missed, as could a weak one to a uniform strain.", "The Debye temperature is that of a Debye spectrum with the same mean frequency, and can lie far from the usual one, which rests on the sound waves.", "The dispersion's lines are in the reciprocal axes of the conventional cell, and run from Γ up to the wave that doubles the primitive cell. A point with * is interpolated, which is least sure for the lowest branches, and can make a real mode imaginary. The moments make some equivalent directions unlike. Each line is only one of those, and its indices don't say which.", "The vibrations are calculated without spin–orbit coupling, which can shift them with such heavy atoms.", "The remaining notes are on the crystal's structure and ground state.", "A partly filled 5f shell has several states in r²SCAN, and a calculation can end in one that is up to 0.1 eV per atom above the lowest, with another gap and another ranking of the magnetic orders. In our tests, r²SCAN's volumes for metals with moments on uranium ran from 4% too small to 7% too large.", "DFT can miss strong correlation in the 5f bands of uranium, so the real states at the Fermi level may be quite different."], "caution": "The crystal's structure or ground state is in some doubt; see the notes after the results.", "structure": {"cell": {"a": 4.026}, "sites": [["U", "1a", 0, 0, 0], ["Si", "3c", 0, 0.5, 0.5]], "relaxed_in": "r²SCAN", "starting_structure": "a measured one from the Crystallography Open Database"}, "values": {"has_imaginary_modes": false, "highest_frequency_cm-1": 333, "optical_frequencies_at_gamma_cm-1": [157, 160, 160, 297, 297, 298, 304, 307, 307], "frequencies_at_zone_boundary_cm-1": {"R": [82, 85, 85, 124, 144, 145, 286, 286, 293, 320, 320, 333], "X": [96, 100, 138, 155, 164, 174, 299, 301, 306, 308, 309, 314], "M": [109, 113, 123, 136, 178, 182, 288, 296, 302, 305, 319, 322]}, "dispersion_cm-1": {"(ζ, 0, 0)": {"ζ = 0": [0, 0, 0, 157, 160, 160, 297, 297, 298, 304, 307, 307], "ζ = 1/8*": [33, 37, 51, 159, 160, 162, 297, 298, 299, 305, 307, 307], "ζ = 1/4*": [63, 70, 95, 160, 162, 167, 299, 300, 302, 306, 308, 308], "ζ = 3/8*": [87, 92, 127, 157, 163, 171, 300, 300, 304, 308, 309, 312], "ζ = 1/2": [96, 100, 138, 155, 164, 174, 299, 301, 306, 308, 309, 314]}, "(ζ, ζ, 0)": {"ζ = 0": [0, 0, 0, 157, 160, 160, 297, 297, 298, 304, 307, 307], "ζ = 1/8*": [39, 52, 73, 158, 160, 166, 298, 299, 300, 305, 307, 309], "ζ = 1/4*": [73, 94, 117, 151, 169, 176, 297, 300, 302, 307, 309, 315], "ζ = 3/8*": [99, 117, 120, 141, 181, 181, 297, 303, 303, 305, 311, 319], "ζ = 1/2": [110, 110, 124, 136, 181, 187, 296, 303, 303, 311, 311, 316]}, "(ζ, ζ, ζ)": {"ζ = 0": [0, 0, 0, 157, 160, 160, 297, 297, 298, 304, 307, 307], "ζ = 1/8*": [55, 56, 92, 158, 159, 170, 297, 298, 304, 304, 308, 311], "ζ = 1/4": [87, 89, 134, 155, 156, 178, 293, 298, 304, 304, 317, 322], "ζ = 3/8*": [90, 90, 113, 149, 150, 152, 288, 290, 297, 315, 320, 329], "ζ = 1/2": [82, 85, 85, 124, 144, 145, 286, 286, 293, 320, 320, 333]}}, "density_of_states": {"bin_width_cm-1": 20, "percent_of_modes": [0, 0, 1, 2, 9, 8, 6, 10, 12, 2, 0, 0, 0, 0, 17, 29, 5]}, "mean_frequency_cm-1": 219, "mean_frequency_by_element_cm-1": {"U": 122, "Si": 252}, "debye_temperature_of_the_mean_frequency_K": 420, "widest_gap_cm-1": 99, "branch_groups": [{"branches": 6, "range_cm-1": [0, 187], "kinetic_energy_percent": {"Si": 54, "U": 46}}, {"branches": 6, "range_cm-1": [286, 333], "kinetic_energy_percent": {"Si": 96}}], "zero_point_energy_meV_per_atom": 40.8, "vibrational_free_energy_meV_per_atom": {"50 K": 41, "100 K": 38, "200 K": 24, "298 K": 0, "600 K": -114, "1000 K": -324}, "vibrational_entropy_J_per_K_mol_atoms": {"50 K": 1.9, "100 K": 7.6, "200 K": 19.0, "298 K": 27.5, "600 K": 44.0, "1000 K": 56.5}, "isochoric_heat_capacity_J_per_K_mol_atoms": {"50 K": 4.7, "100 K": 12.3, "200 K": 20.0, "298 K": 22.5, "600 K": 24.3, "1000 K": 24.7}, "isochoric_specific_heat_at_298_K_J_per_g_K": 0.279, "mean_on_site_force_constant_N_per_m": {"U": 260, "Si": 114}, "rms_displacement_along_one_axis_at_298_K_Å": {"U": 0.056, "Si": 0.082}, "rms_displacement_along_one_axis_at_0_K_Å": {"U": 0.026, "Si": 0.052}}, "measured": ["Measured: heat capacity 98.4 J/(mol K) (cubic).", "Measured: heat capacity 24 cal/(mol K) (298 K).", "Measured: heat capacity 98.4 J/(mol K) (ceramic, 323 K, sintered, about 1 wt% W impurity).", "Measured: standard entropy 106.3 J/(mol K) (cubic, 298 K)."], "ground_state": {"method": "r²SCAN", "program": "our DFT code", "energy_above_hull_meV_per_atom": 13, "magnetic_order": "antiferromagnetic"}, "repeats": [{"of": "harmonic phonons", "report": ["Harmonic phonons in VASP with r²SCAN: not settled, since its moments in the crystal at rest differ from our DFT code's by up to 1.1 μB."], "run_times": {"this_calculation": ["Our DFT code, r²SCAN single point, 6 runs (8 atoms, 1,000 k-points, spin-polarised): 75 s to 2.8 min each on 16 vCPUs, summing to 14 min."]}}], "notes_on_the_results": {"notes": ["The zone's boundary is listed only where a wave doubles the cell. The softest mode there has 87% of its kinetic energy on U and 13% on Si. U moves furthest.", "The forces are those of its calculated antiferromagnetic order at 0 K.", "The remaining notes are on the crystal's structure and ground state.", "The ground state's moments on uranium are the spins alone, without the orbital moments that spin–orbit coupling brings. The real moments on uranium, and their order, may be quite different, and in many such metals they vanish.", "Only some starts reach its moments, and DFT often gives such a metal moments that the real one lacks, so this one's may not be real.", "In its magnetic order, a distortion strains the crystal by up to 0.7%, which is averaged out in the structure that is given.", "Spin–orbit coupling takes the ground state's density of states at the Fermi level from 0.46 to 0.72 per eV per atom. So large a change may come from a sharp peak, and is then unreliable.", "Spin–orbit coupling takes the ground state's largest spin moment from 1.10 to 0.72 μB."]}, "run_times": {"this_property": ["Our DFT code, r²SCAN single point, 21 runs (spin-polarised): from 25 s (8 atoms, 1,000 k-points) to 34 min (32 atoms, 250 k-points) on 16 vCPUs, summing to 3.0 h.", "phonopy, phonon spectrum and thermal properties from given force constants (4 atoms): 1 s on 4 vCPUs (AMD EPYC).", "phonopy, phonon density of states from given force constants (4 atoms): 2 s on 4 vCPUs (AMD EPYC).", "phonopy, phonon dispersion from given force constants (4 atoms): 2 s on 4 vCPUs (AMD EPYC).", "Together these used 48 vCPU-hours."]}}